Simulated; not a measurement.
{"formula": "Hf3Pd2N", "space_group": "Cmmm", "property": "electric field gradients and quadrupole couplings", "method": {"name": "r²SCAN", "program": "dft", "known_error": "In our tests on 74 crystals, 83 quadrupole couplings of various elements lay typically 10% from the measured ones, and within 25% four times in five, though small ones can be far off."}, "notes": ["The gradients are for atoms at rest. Vzz is the tensor's principal value of largest size. A coupling is the size of eQVzz/h, for the isotope's tabulated quadrupole moment Q (Stone, IAEA, INDC(NDS)-0833, 2021). A site's number counts its element's sites in the structure's order.", "Spin–orbit coupling is left out, which can move the gradients at and beside Hf. In our tests it moved some heavy elements' by next to nothing, and Bi's in Bi₂Se₃ by over half."], "caution": "Some of these results are doubtful; see the notes after them.", "values": {"sites": {"Hf1": {"Vzz_1e21_V_per_m2": -13.5, "asymmetry": 0.98, "isotope": "177Hf", "quadrupole_coupling_size_MHz": 1099, "highest_NQR_line_MHz": 211}, "Hf2": {"Vzz_1e21_V_per_m2": 10.3, "asymmetry": 0.65, "isotope": "177Hf", "quadrupole_coupling_size_MHz": 840, "highest_NQR_line_MHz": 172}, "Pd": {"Vzz_1e21_V_per_m2": null}, "N": {"Vzz_1e21_V_per_m2": 1.58, "asymmetry": 0.5, "Vzz_axis": "along c", "isotope": "14N", "quadrupole_coupling_size_MHz": 0.78, "highest_NQR_line_MHz": 0.682}}}, "structure": {"cell": {"a": 4.54, "b": 13.233, "c": 3.208}, "sites": [["Hf", "2a", 0, 0, 0], ["Hf", "4j", 0, 0.3781, 0.5], ["Pd", "4i", 0, 0.1962, 0], ["N", "2b", 0.5, 0, 0]], "relaxed_in": "r²SCAN", "starting_structure": "a calculated one from the Alexandria database"}, "ground_state": {"method": "r²SCAN", "program": "dft", "energy_above_hull_meV_per_atom": 116, "magnetic_order": "none"}, "notes_on_the_results": {"notes": ["In 10²¹ V/m², Vzz comes out as −10.2 (asymmetry 0.53) at Pd. That isn't given as a value, since it's what is left of large parts that cancel, on which our codes have disagreed.", "By Löwdin's projections, N's p orbital along the axis of Vzz holds 1.37 electrons, and the two across it 1.42 each on average. These counts move charge from anions to cations, so they compare only between sites with like neighbours, and to about 0.03 electron. In our tests an imbalance of under 0.2 electron followed the gradient poorly.", "At Hf1 and Hf2, a coarser mesh of k-points may change the gradient by up to a quarter, or by 0.04 × 10²¹ V/m² where it is small.", "Where the asymmetry is near 1, Vzz's sign and axis say little."]}, "run_times": {"this_property": ["r²SCAN single point with electric field gradients (6 atoms, 4,200 k-points): 33 s on 16 vCPUs (Intel Xeon).", "r²SCAN single point with electric field gradients (6 atoms, 1,950 k-points): 58 s on 4 vCPUs (Intel Xeon).", "r²SCAN single point (6 atoms, 936 k-points): 39 s on 4 vCPUs (Intel Xeon).", "Together these used 15 vCPU-minutes."]}}